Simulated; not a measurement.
{"formula": "Ti3TaC", "space_group": "C2/m", "property": "optical response and colour of a metal", "method": {"name": "r²SCAN", "program": "dft", "known_error": "In our tests on 21 metals, its reflectance near 633 nm missed the measured one by 4 percentage points in the median, but by 19 to 28 in copper, TiN and AuAl₂, and in an earlier test by 38 in VN."}, "notes": ["The spectrum is that of independent particles, without local fields or spin–orbit coupling. The free electrons' damping isn't calculated, but taken as 0.1 eV. The transitions between bands are smeared by 0.1 eV, and their lifetimes, which would smooth peaks and dips, are left out.", "A reflectance is a flat surface's at normal incidence, and the colour is that of its mirror reflection in daylight. They and ε are means over polarisations. The film is free-standing and has that mean ε, and the sunlight is AM1.5G. The sphere is far smaller than the wavelength, and a value for a range is a mean over photon energy. The dip is the lowest clear local minimum from 390 to 750 nm, and its place is only rough.", "The lowest plasmon is taken as the first energy at which ε₁ rises through zero with an ε₂ under 2, or under 5 if that zero is sharp. The strongest peak of energy loss can lie far higher. Over 8 eV ε₁ often grazes zero, so the plasmon can be many eV wide, and another zero could have counted. Its energy hasn't been tested against measurement."], "values": {"unscreened_plasma_energy_of_free_electrons_eV": 2.57, "least_unscreened_plasma_energy_over_polarisations_eV": 2.17, "polarisation_of_plasmon_and_onset": "in the direction in which the crystal conducts best", "lowest_plasmon_eV": 20.11, "interband_onset_eV": null, "reflectance_percent": {"450 nm": 47, "550 nm": 50, "633 nm": 52, "650 nm": 52}, "permittivity_at_633_nm": {"ε1": 1.7, "ε2": 19}, "dip_in_reflectance": {"wavelength_nm": 400, "reflectance_percent": 45}, "interband_ε2": {"0.5 eV": 65, "0.75 eV": 48, "1 eV": 37, "1.25 eV": 30, "1.5 eV": 24, "2 eV": 19, "3 eV": 14, "5 eV": 11}, "colour_CIELAB": {"L*": 76, "a*": 1, "b*": 3, "C*": 3}, "sunlight_absorbed_by_an_opaque_piece_percent": 44, "daylight_through_a_10_nm_film_percent": 26, "width_of_hyperbolic_range_eV": 0.0, "absorption_of_a_small_sphere_in_water_um2_per_um3": {"400 to 700 nm": 14, "700 to 1350 nm": 5.2}, "mean_interband_ε2_from_800_to_2500_nm": 39}, "structure": {"cell": {"a": 9.69, "b": 4.247, "c": 8.147, "beta": 115.54}, "sites": [["Ti", "4i", 0.1126, 0, 0.1875], ["Ti", "4i", 0.1224, 0, 0.6755], ["Ti", "4i", 0.3649, 0, 0.0641], ["Ta", "4i", 0.3645, 0, 0.5468], ["C", "4i", 0.1251, 0, 0.9363]], "relaxed_in": "r²SCAN", "starting_structure": "a calculated one from the Alexandria database"}, "ground_state": {"method": "r²SCAN", "program": "dft", "energy_above_hull_meV_per_atom": 100, "magnetic_order": "none"}, "notes_on_the_results": {"notes": ["The free electrons' plasma energy is 2.57 eV (2.9 at 15° from a, 2.6 along b and 2.2 at 11° from c). The plasmon is given for light polarised in the direction in which the crystal conducts best. That polarisation's ε₁ first rises through zero at 2.18 eV, but with an ε₂ of 16 that is too damped to count as a plasmon. The lowest zero that is sharp, or has little loss, is the plasmon at 20.11 eV.", "For light polarised in the direction in which the crystal conducts best, the ε₂ of the transitions between bands is already over 1 at 0.3 eV, the lowest energy that is looked at, so no onset is given. A clear window, in which it stays under 1 just above the plasmon, is looked for only where the plasmon lies under 5 eV.", "At 633 nm, by axis, ε is −2.7 + 18i at 47° from a, 3.0 + 18i along b and 4.9 + 21i at 22° from c. Depending on the polarisation, the reflectance runs from 50 to 55%, a contrast of 5 points.", "The absorption of a small sphere of it in water has no strong, clear peak between 0.5 and 5 eV, but rises to 50 μm² per μm³ by 5 eV. The sphere's plasmon needs ε₁ near −3.5 and a small ε₂.", "From 0.51 eV to 2.27 eV, ε₁ is negative for one polarisation and positive for another, and that is the widest of several such stretches. But to count as hyperbolic it has to be larger in size than ε₂ in both, and no such range is 0.05 eV wide. Within that stretch it comes nearest at 1.12 eV, where ε is −11 + 35i nearly perpendicular to the bc plane and 13 + 33i at 8° from c."]}, "run_times": {"this_property": ["r²SCAN single point with independent-particle optics (10 atoms, 400 k-points, 87 empty bands): 56 min on 4 vCPUs (AMD EPYC)."]}}